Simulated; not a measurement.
{"property": "migration barrier of a dopant or an impurity", "host": "Si2N2O", "host_structure": "orthorhombic", "guest": "S", "defect": "interstitial S", "charge": 0, "unpaired_electrons": 0, "choice_of_charge": "A rough first look in r²SCAN tried the charges +2, 0 and −2. This one was taken as the lowest of those over part of the gap. It needn't be the stable one at a given Fermi level.", "definition": "The highest point of the lowest path that was found on which the guest can travel without end in at least one direction, counted from the defect's lowest form (a form is a relaxed local minimum), at a fixed charge and spin. As for diffusion in equilibrium, the path needn't pass through that form, though a guest that starts there has to get out of it first. The guest may take a host atom's site while that atom stays beside it (within 3.3 Å for the lowest form, unless the path has a lower one, and about 4.7 Å on the way, or 0.3 Å more in the larger cell). It leaves out the energy to form the defect, and any trapping at others.", "method": "Plane-wave PAW DFT in our DFT code, on the host's r²SCAN lattice, with the supercell fixed and all atoms free. Forms were relaxed from many starts and joined by climbing-image elastic bands, in r²SCAN at 420 eV, in 80 sites with one mean-value k-point. The search then went on from its low forms and hops in 240 sites with the Γ point. In all it took 179 relaxations and 129 bands in r²SCAN. r²SCAN's barrier is from single points on the deciding structures, at 520 eV with one mean-value k-point. HSE06's adds to each of those the change from r²SCAN to HSE06 in the 80-site cell, where both relaxed the forms and the bands. HSE06 had no search of its own. The barrier has no spin polarisation. Single points at 420 eV, with the searches' k-points, then tested the lowest form and the highest saddle against r²SCAN's triplet and, if that lay under 2.5 eV above, against a start with opposite spins. Warnings about magnetism can come from those. There is no zero-point, thermal, spin–orbit or added dispersion term.", "known_errors": "Against measured barriers of interstitials, r²SCAN missed 13 in covalent semiconductors, mostly silicon, by 0.11 eV on average (at worst 0.75 too low); 5 of H, Li and He in TiO₂, SnO₂ and In₂O₃ by 0.42 eV on average (at worst 1.15 too low); and 10 loosely measured ones, most in nitrides, by 0.43 eV on average (at worst 1.15 too low). HSE06 did about as well. None was of a halogen or in HfO₂, ZrO₂ or Al₂O₃, and a measured barrier can include trapping or be along a harder direction. The search can miss a lower form or path. A second one, with other random starts and twice the effort, moved 3 of 97 barriers by over 0.1 eV. VASP, on the same structures, came within 0.02 eV of 18 r²SCAN barriers of closed-shell defects in hosts with a gap, on average, and 0.11 at worst.", "migration_barrier_eV": {"r2SCAN": 0.55, "HSE06": 0.56}, "r2SCAN_barrier_is_for_travel": "along [0 0 1]", "directions": {"about": "These are r²SCAN's as relaxed, and those by extent count from form A. Directions and planes are in the conventional cell, and stand for their equivalents, which together may span more dimensions than one path does. All but the lowest had a lighter search, and so are upper bounds.", "r2SCAN_barriers_by_extent_of_travel_eV": {"along [0 0 1]": 0.55, "in all three dimensions": 3.2}}, "path": {"about": "Structures and energies here are r²SCAN's as relaxed, before the final single points, and energies count from form A. A letter stands for all of a form's copies by symmetry, and a hop may be taken either way. Up to five of the lowest forms are listed, with those on the path. Other atoms than those named may lie well off their sites.", "forms": {"A": {"r2SCAN_energy_eV": 0.0, "is": "S between the sites. Nearest to the guest are 1 O at 1.89 Å and 1 O at 2.35 Å."}, "B": {"r2SCAN_energy_eV": 0.03, "is": "S between the sites. Nearest to the guest are 1 N at 1.84 Å."}, "C": {"r2SCAN_energy_eV": 0.3, "is": "S between the sites. Nearest to the guest are 1 N at 1.82 Å and 1 Si at 2.05 Å."}, "D": {"r2SCAN_energy_eV": 0.35, "is": "S between the sites, with a displaced O atom 1.6 Å from it. Nearest to the guest are 1 O at 1.65 Å and 1 Si at 2.09 Å."}, "E": {"r2SCAN_energy_eV": 0.37, "is": "S 0.8 Å from a site of O, with a displaced O atom 1.5 Å from it. Nearest to the guest are 1 O at 1.54 Å."}}, "hops": [{"hop": 1, "between": ["A", "D"], "largest_moves": "S by 1.5 Å and O by 1.2 Å", "r2SCAN_energies_along_it_eV": [0.0, 0.22, 0.43, 0.39, 0.55, 0.46, 0.35], "is_the_highest": true}, {"hop": 2, "between": ["B", "D"], "largest_moves": "S by 1.7 Å", "r2SCAN_energies_along_it_eV": [0.03, 0.16, 0.48, 0.53, 0.4, 0.35]}, {"hop": 3, "between": ["A", "B"], "largest_moves": "S by 1.4 Å", "r2SCAN_energies_along_it_eV": [0.0, 0.13, 0.35, 0.5, 0.17, 0.05, 0.03]}], "a_sequence_of_hops_that_repeats": [1, 2, 3], "at_the_highest_saddle": "Nearest to the guest are 1 O at 1.65 Å and 1 Si at 2.08 Å."}, "r2SCAN_as_relaxed_by_sites_in_the_supercell_eV": {"80": 0.65, "240": 0.55, "80, for the larger cell's form and saddle": 0.69}, "structures": {"about": "The cells are the host's r²SCAN ones. The atoms are those within 4.5 Å of the guest, in Å from it, as r²SCAN relaxed them. The saddle needn't lie beside the lowest form.", "space_group": "Cmc2_1 (36)", "conventional_cell_ang": [[8.884, 0.0, 0.0], [0.0, 5.501, 0.0], [0.0, 0.0, 4.856]], "supercell_ang": [[8.884, 11.003, 0.0], [8.884, -11.003, 0.0], [8.884, 0.0, -14.568]], "lowest_form": ["S 0.00 0.00 0.00", "O 0.00 -1.61 -0.99", "O 0.00 1.70 1.62", "Si -1.65 -1.82 -0.54", "Si 1.65 -1.83 -0.54", "N -2.59 0.80 1.16", "N 2.59 0.80 1.16", "N -2.59 -0.61 -1.31", "N 2.59 -0.61 -1.31", "N -2.01 -2.01 1.12", "N 2.01 -2.01 1.12", "Si -2.90 0.92 -0.54", "Si 2.90 0.92 -0.54", "Si -1.60 2.02 1.89", "Si 1.60 2.02 1.89", "N -2.00 2.17 -1.31", "N 2.00 2.17 -1.31", "Si -2.90 -0.74 1.89", "Si 2.90 -0.74 1.89", "O 0.00 1.69 -3.19", "Si -1.58 2.01 -2.97", "Si 1.58 2.01 -2.97", "Si -1.58 3.66 -0.55", "Si 1.58 3.66 -0.55", "O 0.00 3.96 -0.80", "N -1.96 -3.35 -1.29", "N 1.96 -3.35 -1.30", "O 0.00 -3.78 1.62", "N -1.94 3.53 1.13", "N 1.94 3.53 1.13", "Si -2.90 -0.74 -2.99", "Si 2.90 -0.74 -2.99", "Si -1.58 -3.50 1.88", "Si 1.58 -3.50 1.88", "O 0.00 -1.50 4.06", "N -2.50 -0.60 3.56", "N 2.50 -0.60 3.56"], "highest_saddle": ["S 0.00 0.00 0.00", "O -0.76 1.26 0.76", "Si 1.62 1.16 0.57", "N 2.73 0.04 -0.14", "Si -2.36 1.43 0.69", "N -3.04 0.09 -0.12", "O -0.32 -2.27 -2.07", "N 1.67 -2.67 -0.15", "N 1.71 1.41 2.27", "Si 2.72 -1.52 0.62", "N 1.71 2.73 -0.14", "Si 2.70 0.18 -1.87", "N 1.69 1.41 -2.56", "Si 1.27 -2.55 -1.82", "N 2.25 -1.34 2.29", "N -2.31 -2.65 -0.13", "O -0.33 -2.18 2.81", "Si 1.25 2.89 -1.79", "Si -3.27 -1.44 0.64", "N 2.21 -1.32 -2.57", "Si -1.90 -2.53 -1.80", "N -2.32 1.46 -2.55", "O -0.34 3.20 -1.93", "Si -3.27 0.22 -1.83", "N -2.51 2.88 -0.17", "N -2.84 -1.25 2.31", "N -2.66 1.59 2.35", "Si -1.95 2.97 -1.78", "Si 2.58 0.17 3.07", "N -2.83 -1.28 -2.55", "Si 1.25 -2.53 3.04", "O -0.38 3.16 2.81", "Si 1.21 2.90 3.01", "Si -1.90 -2.50 3.05", "Si 1.22 -4.16 0.61", "O -0.35 -4.44 0.36"]}, "warnings_in_any_run_including_those_set_aside": {"cutoff_below_recommended": "The cutoff of 420 eV is below the recommended 500 eV.", "neb_end_point": "The first end point is at least 0.052 eV higher than another geometry on the same side of the energy maximum, so the barrier from this end point is underestimated.", "lost_moment": "An atom or the cell lost its initial magnetic moment."}, "run_times": ["a first look at one charge, with several r²SCAN relaxations side by side, in our DFT code (81 atoms): 230 s on 16 vCPUs (AMD EPYC).", "a stretch of the search, which is many r²SCAN relaxations and elastic bands, in our DFT code, 3 runs (81 to 241 atoms): 840 to 6,556 s each on 16 vCPUs (AMD EPYC).", "r²SCAN single point, in our DFT code, 2 runs (81 atoms): 20 to 24 s each on 16 vCPUs (AMD EPYC).", "r²SCAN single point, at the higher cutoff and on the finer mesh, in our DFT code, 6 runs (241 atoms): 43 to 56 s each on 16 vCPUs (AMD EPYC).", "relaxations in r²SCAN and then in HSE06, in our DFT code, 2 runs (81 atoms): 60 to 73 s each on 16 vCPUs (AMD EPYC).", "elastic bands in r²SCAN and then in HSE06, with their ends' relaxations, in our DFT code, 4 runs (81 atoms): 254 to 322 s each on 16 vCPUs (AMD EPYC).", "HSE06 single point, in our DFT code (81 atoms): 32 s on 16 vCPUs (AMD EPYC).", "r²SCAN single points that test a closed shell against spin-polarised states, in our DFT code (241 atoms): 160 s on 16 vCPUs (AMD EPYC).", "r²SCAN and HSE06 single points that test a closed shell against spin-polarised states, in our DFT code, 2 runs (81 atoms): 132 to 148 s each on 16 vCPUs (AMD EPYC)."]}